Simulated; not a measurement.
{"series": "On the (111) face of a fluorite difluoride, AlCl(CH₃)₂ hands one Cl to a metal atom, and leaves with one of the surface's halogen atoms", "what_changes": "the compound", "about": "These values are gathered from the members' own records, and the series may have further members that aren't given here. A pair of members is compared in the methods that have both. The methods disagree on it if two put it in opposite orders, each by more than any stated margin, and it's otherwise too close to tell if one is within that margin. Signs are counted likewise. A percentage is null where the mean size is within the margin. Agreement between methods doesn't show that they're right.", "quantities": [{"quantity": "the largest rise on the whole way from the reactants to the products, any desorption included, in eV", "methods_and_checks": ["A model of a step in thermal atomic layer etching. Materials and reagents are varied systematically, so this pair needn't be a known or workable etch. A star marks what is bound to the surface. Each gas is the one written molecule, though some would condense or form dimers, as those of Al and Ga do strongly. Plane-wave PAW DFT on slabs in the DFT code, with no zero-point terms. A learned potential proposed the structures, r²SCAN+rVV10 converged them, and any other method is a single point on those. This sort missed our check against the temperatures at which chlorosilanes begin to exchange Cl for F on fluoride powders, which tests only an order. Over 14 cases, the path's highest point over the free reagent in r²SCAN+rVV10 put 16 of 22 like pairs (73%) in the measured order, where the mark was 75% and chance gives 50%. No other reagent or sort of surface was tested. Si(CH₃)₄, which doesn't react, lay above SiCl₄ on 5 of the 5 fluorides that have both values, where the mark was 5 of 6. No single step's measured barrier was found. RPBE has no dispersion term, so can put a state that dispersion binds, as it does a large adsorbed molecule, far too high. The methods' agreement is therefore also counted without it. A search with twice the effort and another seed led DFT to a highest saddle or a product over 0.1 eV lower in 8 of 28 repeated cases (by up to 1.19 eV), and to another sort of outcome in 3. On bare oxides alone, it found a lower one in 4 of 7. "], "members": [{"member": "CaF₂", "note": "F* + AlCl(CH₃)₂ → Cl* + AlF(CH₃)₂. Al goes to a bridging F of the same Ca atom. The Al–F bond is already made at the path's start, and its forming may have a barrier. In r²SCAN+rVV10 this path's own products lie 0.5 eV above the saddle. In r²SCAN+rVV10 another proposed path, which wasn't followed, has a saddle 0.6 eV lower. Its own record lists a doubt.", "r²SCAN+rVV10": 1.9, "HSE06-D3(BJ)": 1.93, "rev-vdW-DF2": 1.58, "RPBE": 0.81, "ωB97M-V": 1.79}, {"member": "CdF₂", "note": "F* + AlCl(CH₃)₂ → Cl* + AlF(CH₃)₂. Al goes to a bridging F of the same Cd atom. In r²SCAN+rVV10 it is the leaving molecule's desorption (with any later settling of the surface), after the exchange, from the most strongly bound state that a separate search found, into which no path was calculated. Along the path alone it's 1.07 eV. No saddle was found on its path.", "r²SCAN+rVV10": 2.04, "HSE06-D3(BJ)": 1.99, "rev-vdW-DF2": 1.66, "RPBE": 0.85, "ωB97M-V": 1.92}, {"member": "PbF₂", "note": "F* + AlCl(CH₃)₂ → Cl* + AlF(CH₃)₂. Al goes to a bridging F that isn't bonded to that Pb atom. With a first anionic ligand this site rebuilds locally, which in three cases gained only 0.1 to 0.2 eV in r²SCAN+rVV10. The other methods probably differ mostly over that, and not over the exchange. The vacancy rebuilds likewise. It's on the prepared surface, which can rebuild to a lower form. In r²SCAN+rVV10 it is the leaving molecule's desorption (with any later settling of the surface), after the exchange, from the most strongly bound state that a separate search found, into which no path was calculated. Along the path alone it's 1.67 eV. No saddle was found on its path. Its own record lists a doubt.", "r²SCAN+rVV10": 1.82, "HSE06-D3(BJ)": 2.24, "rev-vdW-DF2": 2.07, "RPBE": 2.04, "ωB97M-V": 1.81}], "agreement": {"margin": 0.03, "all methods but RPBE": {"on_each_member's_sign": {"agree": 3, "disagree": 0}, "on_each_pair's_order": {"agree": 1, "disagree": 2}}, "all methods": {"on_each_member's_sign": {"agree": 3, "disagree": 0}, "on_each_pair's_order": {"agree": 1, "disagree": 2}}, "HSE06-D3(BJ) against r²SCAN+rVV10": {"on_each_member's_sign": {"agree": 3, "disagree": 0}, "on_each_pair's_order": {"agree": 1, "disagree": 2}, "mean_difference": 0.133, "mean_absolute_difference_as_percent_of_the_mean_size": 8.7, "mean_absolute_difference_in_changes_between_members_as_percent_of_their_mean_size": 213.6}, "rev-vdW-DF2 against r²SCAN+rVV10": {"on_each_member's_sign": {"agree": 3, "disagree": 0}, "on_each_pair's_order": {"agree": 1, "disagree": 2}, "mean_difference": -0.15, "mean_absolute_difference_as_percent_of_the_mean_size": 16.5, "mean_absolute_difference_in_changes_between_members_as_percent_of_their_mean_size": 286.4}, "ωB97M-V against r²SCAN+rVV10": {"on_each_member's_sign": {"agree": 3, "disagree": 0}, "on_each_pair's_order": {"agree": 2, "disagree": 0, "too_close_to_tell": 1}, "mean_difference": -0.08, "mean_absolute_difference_as_percent_of_the_mean_size": 4.2, "mean_absolute_difference_in_changes_between_members_as_percent_of_their_mean_size": 50.0}, "RPBE against r²SCAN+rVV10": {"on_each_member's_sign": {"agree": 3, "disagree": 0}, "on_each_pair's_order": {"agree": 1, "disagree": 2}, "mean_difference": -0.687, "mean_absolute_difference_as_percent_of_the_mean_size": 43.4, "mean_absolute_difference_in_changes_between_members_as_percent_of_their_mean_size": 640.9}}}, {"quantity": "the adsorption energy, in eV", "methods_and_checks": ["A model of a step in thermal atomic layer etching. Materials and reagents are varied systematically, so this pair needn't be a known or workable etch. A star marks what is bound to the surface. Each gas is the one written molecule, though some would condense or form dimers, as those of Al and Ga do strongly. Plane-wave PAW DFT on slabs in the DFT code, with no zero-point terms. A learned potential proposed the structures, r²SCAN+rVV10 converged them, and any other method is a single point on those. This sort missed our check against the temperatures at which chlorosilanes begin to exchange Cl for F on fluoride powders, which tests only an order. Over 14 cases, the path's highest point over the free reagent in r²SCAN+rVV10 put 16 of 22 like pairs (73%) in the measured order, where the mark was 75% and chance gives 50%. No other reagent or sort of surface was tested. Si(CH₃)₄, which doesn't react, lay above SiCl₄ on 5 of the 5 fluorides that have both values, where the mark was 5 of 6. No single step's measured barrier was found. RPBE has no dispersion term, so can put a state that dispersion binds, as it does a large adsorbed molecule, far too high. The methods' agreement is therefore also counted without it. A search with twice the effort and another seed led DFT to a highest saddle or a product over 0.1 eV lower in 8 of 28 repeated cases (by up to 1.19 eV), and to another sort of outcome in 3. On bare oxides alone, it found a lower one in 4 of 7. "], "members": [{"member": "CaF₂", "note": "F* + AlCl(CH₃)₂ → Cl* + AlF(CH₃)₂. The gas is bound as an adduct, by its Al to the surface's F. Its own record lists a doubt.", "r²SCAN+rVV10": -1.84, "HSE06-D3(BJ)": -1.92, "rev-vdW-DF2": -1.5, "RPBE": -0.6, "ωB97M-V": -1.74}, {"member": "CdF₂", "note": "F* + AlCl(CH₃)₂ → Cl* + AlF(CH₃)₂. The gas is bound as an adduct, by its Al to the surface's F.", "r²SCAN+rVV10": -2.06, "HSE06-D3(BJ)": -2.06, "rev-vdW-DF2": -1.71, "RPBE": -0.74, "ωB97M-V": -1.96}, {"member": "PbF₂", "note": "F* + AlCl(CH₃)₂ → Cl* + AlF(CH₃)₂. The gas is bound as an adduct, by its Al to the surface's F. With a first anionic ligand this site rebuilds locally, which in three cases gained only 0.1 to 0.2 eV in r²SCAN+rVV10. The other methods probably differ mostly over that, and not over the exchange. The vacancy rebuilds likewise. It's on the prepared surface, which can rebuild to a lower form. Its own record lists a doubt.", "r²SCAN+rVV10": -2.37, "HSE06-D3(BJ)": -2.05, "rev-vdW-DF2": -1.53, "RPBE": -0.12, "ωB97M-V": -2.32}], "agreement": {"margin": 0.03, "all methods but RPBE": {"on_each_member's_sign": {"agree": 3, "disagree": 0}, "on_each_pair's_order": {"agree": 1, "disagree": 1, "too_close_to_tell": 1}}, "all methods": {"on_each_member's_sign": {"agree": 3, "disagree": 0}, "on_each_pair's_order": {"agree": 1, "disagree": 2}}, "HSE06-D3(BJ) against r²SCAN+rVV10": {"on_each_member's_sign": {"agree": 3, "disagree": 0}, "on_each_pair's_order": {"agree": 2, "disagree": 0, "too_close_to_tell": 1}, "mean_difference": 0.08, "mean_absolute_difference_as_percent_of_the_mean_size": 6.4, "mean_absolute_difference_in_changes_between_members_as_percent_of_their_mean_size": 75.5}, "rev-vdW-DF2 against r²SCAN+rVV10": {"on_each_member's_sign": {"agree": 3, "disagree": 0}, "on_each_pair's_order": {"agree": 1, "disagree": 1, "too_close_to_tell": 1}, "mean_difference": 0.51, "mean_absolute_difference_as_percent_of_the_mean_size": 24.4, "mean_absolute_difference_in_changes_between_members_as_percent_of_their_mean_size": 94.3}, "ωB97M-V against r²SCAN+rVV10": {"on_each_member's_sign": {"agree": 3, "disagree": 0}, "on_each_pair's_order": {"agree": 3, "disagree": 0}, "mean_difference": 0.0833, "mean_absolute_difference_as_percent_of_the_mean_size": 4.0, "mean_absolute_difference_in_changes_between_members_as_percent_of_their_mean_size": 9.4}, "RPBE against r²SCAN+rVV10": {"on_each_member's_sign": {"agree": 3, "disagree": 0}, "on_each_pair's_order": {"agree": 1, "disagree": 2}, "mean_difference": 1.6, "mean_absolute_difference_as_percent_of_the_mean_size": 76.7, "mean_absolute_difference_in_changes_between_members_as_percent_of_their_mean_size": 190.6}}}, {"quantity": "the reaction energy, in eV", "methods_and_checks": ["A model of a step in thermal atomic layer etching. Materials and reagents are varied systematically, so this pair needn't be a known or workable etch. A star marks what is bound to the surface. Each gas is the one written molecule, though some would condense or form dimers, as those of Al and Ga do strongly. Plane-wave PAW DFT on slabs in the DFT code, with no zero-point terms. A learned potential proposed the structures, r²SCAN+rVV10 converged them, and any other method is a single point on those. This sort missed our check against the temperatures at which chlorosilanes begin to exchange Cl for F on fluoride powders, which tests only an order. Over 14 cases, the path's highest point over the free reagent in r²SCAN+rVV10 put 16 of 22 like pairs (73%) in the measured order, where the mark was 75% and chance gives 50%. No other reagent or sort of surface was tested. Si(CH₃)₄, which doesn't react, lay above SiCl₄ on 5 of the 5 fluorides that have both values, where the mark was 5 of 6. No single step's measured barrier was found. RPBE has no dispersion term, so can put a state that dispersion binds, as it does a large adsorbed molecule, far too high. The methods' agreement is therefore also counted without it. A search with twice the effort and another seed led DFT to a highest saddle or a product over 0.1 eV lower in 8 of 28 repeated cases (by up to 1.19 eV), and to another sort of outcome in 3. On bare oxides alone, it found a lower one in 4 of 7. "], "members": [{"member": "CaF₂", "note": "F* + AlCl(CH₃)₂ → Cl* + AlF(CH₃)₂. Its own record lists a doubt.", "r²SCAN+rVV10": -0.41, "HSE06-D3(BJ)": -0.47, "rev-vdW-DF2": -0.35, "RPBE": -0.2, "ωB97M-V": -0.42}, {"member": "CdF₂", "note": "F* + AlCl(CH₃)₂ → Cl* + AlF(CH₃)₂.", "r²SCAN+rVV10": -0.98, "HSE06-D3(BJ)": -1.06, "rev-vdW-DF2": -0.98, "RPBE": -0.74, "ωB97M-V": -0.98}, {"member": "PbF₂", "note": "F* + AlCl(CH₃)₂ → Cl* + AlF(CH₃)₂. With a first anionic ligand this site rebuilds locally, which in three cases gained only 0.1 to 0.2 eV in r²SCAN+rVV10. The other methods probably differ mostly over that, and not over the exchange. The vacancy rebuilds likewise. It's on the prepared surface, which can rebuild to a lower form. Its own record lists a doubt.", "r²SCAN+rVV10": -0.7, "HSE06-D3(BJ)": -0.41, "rev-vdW-DF2": -0.13, "RPBE": 0.61, "ωB97M-V": -0.66}], "agreement": {"margin": 0.03, "all methods but RPBE": {"on_each_member's_sign": {"agree": 3, "disagree": 0}, "on_each_pair's_order": {"agree": 2, "disagree": 1}}, "all methods": {"on_each_member's_sign": {"agree": 2, "disagree": 1}, "on_each_pair's_order": {"agree": 2, "disagree": 1}}, "HSE06-D3(BJ) against r²SCAN+rVV10": {"on_each_member's_sign": {"agree": 3, "disagree": 0}, "on_each_pair's_order": {"agree": 2, "disagree": 1}, "mean_difference": 0.05, "mean_absolute_difference_as_percent_of_the_mean_size": 20.6, "mean_absolute_difference_in_changes_between_members_as_percent_of_their_mean_size": 64.9}, "rev-vdW-DF2 against r²SCAN+rVV10": {"on_each_member's_sign": {"agree": 3, "disagree": 0}, "on_each_pair's_order": {"agree": 2, "disagree": 1}, "mean_difference": 0.21, "mean_absolute_difference_as_percent_of_the_mean_size": 30.1, "mean_absolute_difference_in_changes_between_members_as_percent_of_their_mean_size": 100.0}, "ωB97M-V against r²SCAN+rVV10": {"on_each_member's_sign": {"agree": 3, "disagree": 0}, "on_each_pair's_order": {"agree": 3, "disagree": 0}, "mean_difference": 0.01, "mean_absolute_difference_as_percent_of_the_mean_size": 2.4, "mean_absolute_difference_in_changes_between_members_as_percent_of_their_mean_size": 8.8}, "RPBE against r²SCAN+rVV10": {"on_each_member's_sign": {"agree": 2, "disagree": 1}, "on_each_pair's_order": {"agree": 2, "disagree": 1}, "mean_difference": 0.587, "mean_absolute_difference_as_percent_of_the_mean_size": 84.2, "mean_absolute_difference_in_changes_between_members_as_percent_of_their_mean_size": 193.0}}}]}